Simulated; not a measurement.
{"formula": "Hf2Zr", "space_group": "I4/mmm", "property": "plasma frequency and Fermi velocity", "method": {"name": "r²SCAN", "program": "The DFT code and BoltzTraP2 26.3.1", "known_error": "In our tests on 28 metals, its plasma frequencies missed the measured ones by 13% in the median and were mostly too high, most of all in the magnets Fe and FeSn, at 1.7 and 2.6 times the measured."}, "notes": ["BoltzTraP2 interpolated the bands from 684 irreducible k-points. The sums over the Fermi surface are at 300 K, without spin–orbit coupling. The plasma frequency is Drude's, unscreened. All electrons are taken to have one mean free path λ, which isn't calculated. Correlations that make electrons heavier are left out."], "values": {"plasma_frequency_eV": 5.49, "rms_fermi_velocity_1e5_m_per_s": 4.32, "resistivity_times_mean_free_path_1e-16_ohm_m2": 7.57, "lowest_plasma_frequency_eV": 4.93, "highest_plasma_frequency_eV": 5.74, "resistivity_times_mean_free_path_along_best_axis_1e-16_ohm_m2": 6.88, "resistivity_times_mean_free_path_along_worst_axis_1e-16_ohm_m2": 9.49}, "structure": {"cell": {"a": 3.173, "c": 13.548}, "sites": [["Hf", "4e", 0, 0, 0.3303], ["Zr", "2a", 0, 0, 0]], "relaxed_in": "r²SCAN", "starting_structure": "a calculated one from the Alexandria database"}, "ground_state": {"method": "r²SCAN", "program": "dft", "energy_above_hull_meV_per_atom": 93, "magnetic_order": "none"}, "notes_on_the_results": {"notes": ["The plasma frequency is 5.74 eV in the ab plane and 4.93 along c, with a root mean square of 5.49. On their own k-mesh, these sums have 1.40 states per eV and atom at the Fermi level.", "The resistivity times λ is 6.88 × 10⁻¹⁶ Ω m² in the ab plane and 9.49 along c, with a harmonic mean of 7.57.", "The remaining notes are on the crystal's structure and ground state.", "Another structure of this formula, one from Alexandria in space group Cmcm, lies 74 meV per atom below the crystal."]}, "run_times": {"this_property": ["r²SCAN single point with band energies, 5 runs (3 atoms, 576 k-points): from 10 s (bands at 108 k-points) to 15 s (bands at 684 k-points) on 4 vCPUs (Intel Xeon), summing to 62 s.", "BoltzTraP2, band interpolation and Boltzmann transport, 3 runs (3 atoms, 6 bands): from 4 s (108 irreducible k-points) to 6 s (684 irreducible k-points) on 4 vCPUs (AMD EPYC), summing to 15 s.", "Together these used 5.1 vCPU-minutes."]}}